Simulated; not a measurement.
{"title": "A matched pair for the selective deposition of HfO₂: Hf(NMe₂)₄, with MeSH as the inhibitor, on W(110) and on Si₃N₄", "precursor": "Hf(NMe₂)₄ [tetrakis(dimethylamido)hafnium]", "inhibitor": "MeSH [methanethiol]", "co-reactant": "H₂O [water]", "series": ["Selective deposition: each precursor, after MeSH [methanethiol], on two surfaces. The first is bare W(110), and the second is amorphous Si₃N₄ with 4.3 NH₂ and 4.3 NH per nm²", "Selective deposition: Hf(NMe₂)₄ [tetrakis(dimethylamido)hafnium], after each inhibitor, on two surfaces. The first is bare W(110), and the second is amorphous Si₃N₄ with 4.3 NH₂ and 4.3 NH per nm²"], "method": "Plane-wave PAW DFT, on periodic slabs. Learned potentials quenched any glass and proposed the poses and paths, and r²SCAN+rVV10 refined the lowest, so it gives the structures, bond lengths and charges. The other functionals' energies are single points on those structures, with hybrids only where the slab has a gap. A lower pose or path may exist, and only a few sorts of first reaction were searched. On a layer those were up to three sorts at what is left of the surface, and one attack on the inhibitor.", "known_errors": "Such calculations failed our test of whether they predict a measured selectivity. A kinetic rule, which we fixed beforehand, turned their energies into a call of growth on one surface, on the other, or with no selectivity. It was right for 22 of 50 published cases (44%), where always saying “no selectivity” is right for 25. Of the 25 selective cases it got 6 and had 3 backwards, and it called 9 of the other 25 selective. Where all the functionals agreed it was right for 19 of 38. On 24 further cases it got 11, as does that same guess. This tests the slabs, the energies and that rule together, and says nothing of any one energy's accuracy. The simpler comparisons of rates that are given here weren't tested themselves, and neither they nor the methods' agreement should be read as a forecast of whether or where a film grows. Each surface is one small, ideal patch, which is taken to stay as it is. A rate is that of the most reactive site that was found, however scarce, so a face with few such sites can seem as reactive as one with many. Steps, grain boundaries, dirt, later reactions, the precursor's decomposition in the gas and the growth of nuclei are left out, so a ratio of first steps' rates isn't a film's selectivity. This method's transition states missed our check against measurements: r²SCAN+rVV10 put 18 of 19, mostly of small molecules on silicon and metals, lower against the gas than experiments do, and was off by 0.38 eV on average (76% of their mean size, or 3.7 decades in a rate at 250 °C), and rev-vdW-DF2 by 0.30 eV (59%). A second check judged r²SCAN+rVV10's mean errors by pass marks that we fixed beforehand. Its measurements are mostly of small molecules, and its desorptions mostly of weakly bound ones, near 200 K. The 55 free-energy barriers to desorption from metals were 22% off, mostly too high, which passes, but is no better than guessing one value for all (rev-vdW-DF2 was 30% off, mostly too low, and misses). Without Au and Ag r²SCAN+rVV10's error is 32%, which would miss. The 31 on bare oxides and graphite were 18% off, which passes (rev-vdW-DF2 was 29% off, and misses). The 20 prefactors of desorption were 1.5 decades off, mostly too high, which only just passes, but is no better than guessing one value for all. The 16 free-energy barriers to a first reaction on metals were 26% off, mostly too low, which misses (rev-vdW-DF2 was 26% off, mostly too low, and misses). The 14 free-energy barriers to a layer's decomposition on metals were 51% off, mostly too high, which misses, and is no better than guessing one value for all (rev-vdW-DF2 was 50% off, and misses). The worst was four times too high, in a perfect layer that left its fragments no free site, and 3 more layers gave no value. The 10 chances that a precursor reacts at a collision were 4.2 decades off, too high in 8, which misses, and is no better than guessing one value for all (rev-vdW-DF2 was 4.0 decades off, too high in 8, and misses). About half of those references are our estimates from the dose that saturates a face, whereas the calculation is for its best site. The 12 chances that H₂ or CH₄ reacts at a collision with a metal were 1.6 decades off, too high in 12, which passes (rev-vdW-DF2 was 1.0 decades off, too high in 10, and passes). The 43 full layers' densities were 27% off, which misses. On metals the outcome was right for 42 of 43 molecules that react on heating, and 18 of 27 that leave whole, which misses. Another 5 of its slowest cases hadn't ended. No rate was checked for a precursor of Mo, Ru or Hf, on a native oxide, or for any precursor on a layer. The Si₃N₄ slab isn't in its lowest form. The values here count from the slab as it was prepared, unless they say otherwise.", "definitions": "Energies are electronic ones, in eV, with no zero-point term. A binding energy, a top and a reaction energy count from the surface and the molecule apart, and are negative where they lie lower. A reaction's top is its highest saddle, or what stands in for one, and its products may lie higher still. Its barrier is that top above the whole molecule's bound state, as it's given. No barrier was searched between that state and the gas or a path's start, so the desorption barrier is taken as the binding's size. A reaction's values are those of the site where its path was followed, and its product may lie lower at another. A table of the fastest reaction's rates takes each method's own fastest at each temperature. But on a layer each reaction's way in from the gas was followed too, and gives the top where it's the harder step. A layer's loss counts from the intact layer, with any co-reactant apart. It's that of one of the better-held molecules, so a weaker one may go sooner, and the last ones later. A method that has no value for it is given r²SCAN+rVV10's in the fates. Those and the uptakes are a freshly dosed layer's, before any co-reactant. A star marks what is bound to the surface, and ·H a molecule or ligand that has taken up a hydrogen.", "rates": {"about": "Rates are by transition-state theory, from each named method's energies on r²SCAN+rVV10's structures, with a value for each temperature. The spread is the range of the methods' logarithms. rev-vdW-DF2 and optB88-vdW are close kin, so their agreement shows little. Gases are ideal, with their translation, rigid rotation, symmetry number and spin. Calculated vibrations are r²SCAN+rVV10's harmonic ones, of the whole molecule and of the surface's light atoms that it engages. A small imaginary one counts as real, and any under 50 cm⁻¹ is raised to that. Estimated vibrations come from a rule of ours, which turns a gas's rigid motions into soft vibrations and is fitted to calculated ones, so their prefactors are only typical ones. On 919 calculated states, most of them outside that fit, it misses the free energy's thermal part by 12% on average (about 13-fold in a rate at 280 °C), and by far more with bulky ligands, so it's shifted to match a like calculated state where there is one. For a bulky precursor that is bonded or reacting on an insulator's layer, that shift instead comes from fits of ours to how tightly its structure is held, made on about 4,000 calculated states. With each face left out in turn, they miss those states' thermal part by 5% on average (about threefold in a rate at 250 °C). They're less sure in the most crowded states, and at a top that is no saddle. On a conductor's layer the same fits are used, and are less sure, since they were made on insulators. They're corrected there by half of their mean miss on the clean face, for that precursor or else for others. Every site is taken to cover 0.2 nm², to match the calculated one, to ignore its neighbours and to trap each molecule that strikes it while it's empty. Desorption follows from that by detailed balance. “At once” marks a constant over kT/h, about 10¹³ s⁻¹, where this theory fails and no spread is given. A reaction's rate is how fast an unreacted site is converted for good, if that were its only reaction. A product can fall back until its by-product leaves, or until a further step uses it up, which is assumed to take a second. Only the time that a site spends unreacted is counted, so a rate can exceed that step's. A reaction with no barrier, whose product lies below the bound molecule, is taken straight from the gas, with no wait as that molecule, so its rate is an upper limit. A layer's group that leaves as a molecule counts as lost only once it's in the gas. An H atom that splits off an arriving molecule on a metal is assumed not to return. The rate includes the wait for a molecule, so it can't exceed the collisions, and methods that all reach that limit may still differ on the barrier. Tunnelling, other conformers and a weakly bound molecule's free gliding are left out, so the spread isn't the whole error. These are single steps on an ideal face, and not rates of growth.", "celsius": [150, 250, 350], "pressures_Pa": {"precursor": 10, "inhibitor": 100, "co-reactant": 100}}, "surfaces": {"W(110)": {"is": "bare W(110)", "work_function_eV": {"r²SCAN+rVV10": 4.99}}, "Si₃N₄": {"is": "amorphous Si₃N₄ with 4.3 NH₂ and 4.3 NH per nm²", "note": "This is one patch of 1.2 nm² of one glass, whose sites differ from each other and from other patches'. Its top has tetrahedra that share an edge, which may be unusually reactive.", "slab's_band_edges_from_the_vacuum_eV": {"r²SCAN+rVV10": {"highest_filled": -4.53, "lowest_empty": -0.76}, "HSE06-D3(BJ)": {"highest_filled": -5.15, "lowest_empty": -0.75}}}}, "precursor_on_the_clean_surfaces": {"W(110)": {"cell": "1.13 nm², 64 atoms before the gas, 3×3 k-points and 510 eV", "whole_molecule": {"held_by": "3 bonds between its Hf and the face's W and 3 bonds between its N and the face's W", "shortest_distances_Å": {"its Hf to the face's W": 2.97, "its N to the face's W": 2.3}, "its_most_stretched_bond": "Hf–N, by 7%", "bader_charge_of_the_bound_molecule_e": -0.37, "binding_energy_eV": {"r²SCAN+rVV10": -4.02, "rev-vdW-DF2": -3.41, "optB88-vdW": -3.36, "spread": "0.66 eV (16%)"}, "vibrations": "calculated", "desorption": {"log10_prefactor_per_second_at_250_C": 23.8, "log10_rate_constant_per_second": {"r²SCAN+rVV10": [-23.7, -14.6, -8.5], "rev-vdW-DF2": [-16.6, -8.8, -3.6], "optB88-vdW": [-15.9, -8.3, -3.2], "spread": [7.8, 6.3, 5.3]}}}, "fastest_reaction_by_r²SCAN+rVV10_at_250_C": {"equation": "Hf(NMe₂)₄ → C₈H₂₃HfN₄* + H*, by C–H scission", "sort": "scission of one of its C–H bonds", "lengths_at_its_top_Å": {"C–H, parting": 1.48}, "bader_charge_of_the_gas's_atoms_at_its_end_e": -1.24, "barrier_eV": {"r²SCAN+rVV10": 0.4, "rev-vdW-DF2": 0.37, "optB88-vdW": 0.44, "spread": "0.07 eV (18%)"}, "top_eV": {"r²SCAN+rVV10": -3.62, "rev-vdW-DF2": -3.04, "optB88-vdW": -2.92, "spread": "0.70 eV (19%)"}, "reaction_energy_eV": {"r²SCAN+rVV10": -4.89, "rev-vdW-DF2": -4.13, "optB88-vdW": -3.96, "spread": "0.93 eV (19%)"}, "vibrations": "calculated", "log10_prefactor_per_second_at_250_C": 13.2}, "log10_rate_of_the_fastest_reaction_per_site_per_second": {"r²SCAN+rVV10": [4.1, 4.1, 4.0], "rev-vdW-DF2": [4.1, 4.1, 4.0], "optB88-vdW": [4.1, 4.1, 4.0], "spread": [0.0, 0.0, 0.0]}, "other_reactions": [{"equation": "Hf(NMe₂)₄ → Hf(NMe₂)₃* + NMe₂*", "doubts": ["Some of these results are doubtful; see the notes after them."], "r²SCAN+rVV10": {"reaction_energy_eV": -4.24}, "notes_on_the_results": {"doubts": ["At 250 °C its product mostly falls back.", "One of its bonds parts where no saddle was located, so its saddle is that of another stage."]}}]}, "Si₃N₄": {"doubts": ["Some of these results are doubtful; see the notes after them."], "whole_molecule": {"held_by": "1 bond between its N and the face's Si and 2 bonds between its Hf and the face's N", "shortest_distances_Å": {"its N to the face's Si": 1.94, "its Hf to the face's N": 2.43}, "its_most_stretched_bond": "Hf–N, by 20%", "bader_charge_of_the_bound_molecule_e": -0.08, "binding_energy_eV": {"r²SCAN+rVV10": -1.25, "rev-vdW-DF2": -0.98, "optB88-vdW": -1.29, "HSE06-D3(BJ)": -1.34, "ωB97M-V": -1.46, "spread": "0.48 eV (38%)"}, "vibrations": "calculated", "desorption": {"log10_prefactor_per_second_at_250_C": 23.6, "log10_rate_constant_per_second": {"r²SCAN+rVV10": [10.5, 13.0, "at once"], "rev-vdW-DF2": ["at once", "at once", "at once"], "optB88-vdW": [9.9, 12.6, "at once"], "HSE06-D3(BJ)": [9.3, 12.1, "at once"], "ωB97M-V": [7.9, 10.9, 13.0]}}}, "fastest_reaction_by_r²SCAN+rVV10_at_250_C": {"equation": "N–H* + Hf(NMe₂)₄ → N–Hf(NMe₂)₃* + HNMe₂", "doubts": ["Some of these results are doubtful; see the notes after them."], "sort": "exchange of its NMe₂ with the face's N–H", "lengths_at_its_top_Å": {"N–H, parting": 1.32, "H–N, forming": 1.27, "Hf–N, forming": 2.56}, "barrier_eV": {"r²SCAN+rVV10": 0.34, "rev-vdW-DF2": 0.35, "optB88-vdW": 0.35, "HSE06-D3(BJ)": 0.41, "ωB97M-V": 0.47, "spread": "0.13 eV (38%)"}, "top_eV": {"r²SCAN+rVV10": -0.91, "rev-vdW-DF2": -0.63, "optB88-vdW": -0.94, "HSE06-D3(BJ)": -0.93, "ωB97M-V": -0.99, "spread": "0.36 eV (40%)"}, "reaction_energy_with_the_by_product_in_the_gas_eV": {"r²SCAN+rVV10": -0.33, "rev-vdW-DF2": -0.21, "optB88-vdW": -0.4, "HSE06-D3(BJ)": -0.52, "ωB97M-V": -0.39, "spread": "0.31 eV (94%)"}, "the_same_with_the_product_settled_to_a_lower_form_which_the_rates_do_not_use_eV": {"r²SCAN+rVV10": -1.11, "rev-vdW-DF2": -0.92, "optB88-vdW": -1.14, "HSE06-D3(BJ)": -1.28, "ωB97M-V": -1.27, "spread": "0.36 eV (32%)"}, "desorption_barrier_of_the_by_product_eV": {"r²SCAN+rVV10": 0.65, "rev-vdW-DF2": 0.51, "optB88-vdW": 0.64, "HSE06-D3(BJ)": 0.53, "ωB97M-V": 0.73, "spread": "0.22 eV (34%)"}, "vibrations": "calculated", "log10_prefactor_per_second_at_250_C": 13.1, "notes_on_the_results": {"doubts": ["A neighbouring proton served, and at the path's end its group hasn't got the reacting group's own in return.", "On its path the molecule comes near its periodic image, so the values include that contact."]}}, "log10_rate_of_the_fastest_reaction_per_site_per_second": {"r²SCAN+rVV10": [3.3, 1.8, 0.5], "rev-vdW-DF2": [0.6, -0.8, -1.7], "optB88-vdW": [3.8, 2.1, 0.8], "HSE06-D3(BJ)": [3.8, 2.1, 0.7], "ωB97M-V": [3.9, 2.6, 1.1], "spread": [3.3, 3.4, 2.8]}, "other_reactions": [{"equation": "Hf(NMe₂)₄ → HfC₈H₂₄N₄*, with new covalent bonds, with further changes of bonds", "doubts": ["Some of these results are doubtful; see the notes after them."], "r²SCAN+rVV10": {"reaction_energy_eV": -2.14}, "notes_on_the_results": {"doubts": ["Bonds other than its own changed too, and the energies include that.", "Its reaction energy is that of a lower form of the product, to which no way was calculated."]}}], "notes_on_the_results": {"doubts": ["The bound molecule has a bond far longer than in the gas (Hf–N, by 20%), so it's only loosely called whole."]}}}, "inhibitor_on_the_clean_surfaces": {"W(110)": {"cell": "1.13 nm², 64 atoms before the gas, 3×3 k-points and 510 eV", "whole_molecule": {"held_by": "2 bonds between its S and the face's W", "shortest_distances_Å": {"its S to the face's W": 2.42}, "bader_charge_of_the_bound_molecule_e": -0.2, "binding_energy_eV": {"r²SCAN+rVV10": -1.9, "rev-vdW-DF2": -1.64, "optB88-vdW": -1.55, "spread": "0.35 eV (18%)"}, "vibrations": "calculated", "desorption": {"log10_prefactor_per_second_at_250_C": 17.4, "log10_rate_constant_per_second": {"r²SCAN+rVV10": [-4.1, 0.1, 2.8], "rev-vdW-DF2": [-1.0, 2.6, 4.9], "optB88-vdW": [0.1, 3.4, 5.6], "spread": [4.2, 3.3, 2.8]}}}, "fastest_reaction_by_r²SCAN+rVV10_at_250_C": {"equation": "MeSH → SMe* + H*, by S–H scission", "doubts": ["Some of these results are doubtful; see the notes after them."], "sort": "scission of its S–H bond", "bader_charge_of_the_gas's_atoms_at_its_end_e": -1.07, "vibrations": "calculated", "notes_on_the_results": {"doubts": ["No barrier was found on the path to its product, so its rate is an upper limit."]}}, "log10_rate_of_the_fastest_reaction_per_site_per_second": {"r²SCAN+rVV10": [5.6, 5.5, 5.5], "rev-vdW-DF2": [5.6, 5.5, 5.5], "optB88-vdW": [5.6, 5.5, 5.5], "spread": [0.0, 0.0, 0.0]}, "other_reactions": [{"equation": "MeSH → CH₃S* + H*, by C–H scission"}]}, "Si₃N₄": {"whole_molecule": {"held_by": "1 hydrogen bond between its H and the face's N and 1 hydrogen bond between its S and the face's H", "shortest_distances_Å": {"its H to the face's N": 1.98, "its S to the face's H": 2.46}, "bader_charge_of_the_bound_molecule_e": -0.04, "binding_energy_eV": {"r²SCAN+rVV10": -0.61, "rev-vdW-DF2": -0.58, "optB88-vdW": -0.67, "HSE06-D3(BJ)": -0.7, "ωB97M-V": -0.57, "spread": "0.13 eV (21%)"}, "vibrations": "calculated", "desorption": {"log10_prefactor_per_second_at_250_C": 16.0, "log10_rate_constant_per_second": {"r²SCAN+rVV10": [9.8, 11.0, 11.8], "rev-vdW-DF2": [10.3, 11.4, 12.1], "optB88-vdW": [9.2, 10.5, 11.3], "HSE06-D3(BJ)": [8.8, 10.2, 11.1], "ωB97M-V": [10.3, 11.4, 12.1], "spread": [1.5, 1.2, 1.0]}}}, "fastest_reaction_by_r²SCAN+rVV10_at_250_C": {"equation": "NH₂* + MeSH → SMe* + NH₃", "sort": "condensation of its S–H with the face's N–H group", "lengths_at_its_top_Å": {"S–H, parting": 2.28, "H–N, forming": 1.03, "Si–S, forming": 2.82}, "barrier_eV": {"r²SCAN+rVV10": 1.12, "rev-vdW-DF2": 1.03, "optB88-vdW": 1.09, "HSE06-D3(BJ)": 1.1, "ωB97M-V": 1.14, "spread": "0.11 eV (10%)"}, "top_eV": {"r²SCAN+rVV10": 0.5, "rev-vdW-DF2": 0.45, "optB88-vdW": 0.42, "HSE06-D3(BJ)": 0.39, "ωB97M-V": 0.56, "spread": "0.17 eV (34%)"}, "desorption_barrier_of_the_by_product_eV": {"r²SCAN+rVV10": 0.56, "rev-vdW-DF2": 0.53, "optB88-vdW": 0.58, "HSE06-D3(BJ)": 0.58, "ωB97M-V": 0.57, "spread": "0.05 eV (9%)"}, "vibrations": "calculated", "log10_prefactor_per_second_at_250_C": 11.8}, "log10_rate_of_the_fastest_reaction_per_site_per_second": {"r²SCAN+rVV10": [-5.3, -5.1, -4.1], "rev-vdW-DF2": [-5.9, -4.6, -3.7], "optB88-vdW": [-4.9, -4.3, -3.4], "HSE06-D3(BJ)": [-4.9, -4.1, -3.2], "ωB97M-V": [-6.2, -5.7, -4.6], "spread": [1.3, 1.6, 1.4]}, "other_reactions": [{"equation": "MeSH → SMe* + H*, by S–H scission, opening one of the face's Si–N bonds", "notes_on_the_results": {"doubts": ["At 250 °C its product mostly falls back."]}}]}}, "inhibitor_layers": {"W(110)": {"form": "a layer of CH₃S from MeSH, held by S–W bonds (MeSH → CH₃S* + ½ H₂)", "doubts": ["Some of these results are doubtful; see the notes after them."], "molecules_in_the_cell": 12, "molecules_per_nm2": 8.1, "height_Å": 4.1, "bonds_to_the_face": {"S–W": {"for_each_molecule": 2.9, "mean_Å": 2.52}}, "share_of_the_face_hidden_from_above": 0.99, "widest_opening_from_above_Å": 0.6, "widest_opening_with_one_missing_Å": 1.8, "energy_of_adding_the_first_eV": {"r²SCAN+rVV10": -2.57, "rev-vdW-DF2": -2.37, "optB88-vdW": -2.31, "spread": "0.26 eV (10%)"}, "loss_by_heat": {"equation": "CH₃S* → CH₃* + S*", "doubts": ["Some of these results are doubtful; see the notes after them."], "top_eV": {"r²SCAN+rVV10": 0.82, "rev-vdW-DF2": 0.83, "optB88-vdW": 0.92, "spread": "0.10 eV (12%)"}, "reaction_energy_eV": {"r²SCAN+rVV10": 0.14, "rev-vdW-DF2": 0.19, "optB88-vdW": 0.24, "spread": "0.10 eV (71%)"}, "vibrations": "calculated and estimated", "log10_rate_of_crossing_its_top_per_molecule_per_second": {"r²SCAN+rVV10": [3.7, 5.5, 6.7], "rev-vdW-DF2": [3.7, 5.5, 6.7], "optB88-vdW": [2.6, 4.6, 5.9], "spread": [1.1, 0.9, 0.8]}, "notes_on_the_results": {"doubts": ["By r²SCAN+rVV10 at 250 °C its product mostly falls back, so its rate of crossing is an upper limit on its decomposing by this path.", "A stretch of its way has no located saddle, and a higher one may lie there.", "In CH₃S* → CH₃* + S* nothing was followed to the gas. Its products lie where the path ended, which may be far above their lowest places. So the molecule may decompose nearly as fast as it crosses that top."]}}, "loss_by_H₂O": {"equation": "CH₃S* + H₂O → MeSH + OH*", "doubts": ["Some of these results are doubtful; see the notes after them."], "top_eV": {"r²SCAN+rVV10": 1.18, "rev-vdW-DF2": 1.27, "optB88-vdW": 1.28, "spread": "0.10 eV (8%)"}, "reaction_energy_with_the_by_product_in_the_gas_eV": {"r²SCAN+rVV10": 0.71, "rev-vdW-DF2": 0.74, "optB88-vdW": 0.68, "spread": "0.06 eV (8%)"}, "the_same_with_the_product_settled_to_a_lower_form_which_the_rates_do_not_use_eV": {"r²SCAN+rVV10": 0.55, "rev-vdW-DF2": 0.55, "optB88-vdW": 0.5, "spread": "0.05 eV (9%)"}, "vibrations": "calculated", "log10_rate_per_molecule_per_second": {"r²SCAN+rVV10": [-11.9, -9.4, -7.6], "rev-vdW-DF2": [-13.0, -10.2, -8.3], "optB88-vdW": [-13.1, -10.3, -8.4], "spread": [1.2, 0.9, 0.8]}, "notes_on_the_results": {"doubts": ["A stretch of its way has no located saddle, and a higher one may lie there.", "The layer is crowded, in that its weakest molecule gains 1.6 eV less than a lone one in r²SCAN+rVV10. Any one molecule's loss can relieve that, so a fast loss may only thin the layer."]}}, "notes_on_the_results": {"doubts": ["The program warned of the cell with 10 molecules (density in vacuum).", "The program warned of the cell with 11 molecules (density in vacuum).", "The program warned of the cell with 12 molecules (density in vacuum).", "The program warned of the cell with 13 molecules (density in vacuum).", "The program warned of the layer with a hole (density in vacuum)."]}}, "Si₃N₄": {"form": "a layer of CH₃S from MeSH, held by S–Si bonds, in place of some of the face's NH₂ (MeSH + NH₂* → CH₃S* + NH₃)", "molecules_in_the_cell": 4, "molecules_per_nm2": 3.4, "height_Å": 2.1, "bonds_to_the_face": {"S–Si": {"for_each_molecule": 1.0, "mean_Å": 2.16}}, "share_of_the_face_hidden_from_above": 0.61, "widest_opening_from_above_Å": 3.7, "widest_opening_with_one_missing_Å": 5.1, "face's_protons_left_in_the_cell": {"N–H": 7}, "energy_of_adding_the_first_eV": {"r²SCAN+rVV10": -0.2, "rev-vdW-DF2": -0.24, "optB88-vdW": -0.26, "HSE06-D3(BJ)": -0.36, "ωB97M-V": -0.22, "spread": "0.16 eV (80%)"}, "notes_on_the_results": {"doubts": ["By r²SCAN+rVV10 this form wouldn't be taken up in 100 s at 100 Pa and then stay for a second, between 100 and 300 °C, so the layer may not form."]}}}, "precursor_on_a_full_layer": {"W(110)": {"note": "These take the layer as given, though r²SCAN+rVV10 doesn't show it to stay at 150 or 250 or 350 °C.", "cell": "1.48 nm², with 144 atoms in the slab and its layer, 2×2 k-points and a cutoff of 510 eV", "whole_molecule": {"held_by": "no bond or hydrogen bond, going by distances", "shortest_distances_Å": {"its H to an inhibitor's H": 2.2}, "height_of_its_Hf_above_the_undisturbed_layer's_highest_heavy_atom_Å": 3.9, "bader_charge_of_the_bound_molecule_e": 0.0, "binding_energy_eV": {"r²SCAN+rVV10": -0.8, "rev-vdW-DF2": -0.64, "optB88-vdW": -0.94, "spread": "0.30 eV (37%)"}, "vibrations": "estimated", "desorption": {"log10_prefactor_per_second_at_250_C": 19.1, "log10_rate_constant_per_second": {"r²SCAN+rVV10": [10.9, 12.5, "at once"], "rev-vdW-DF2": [12.8, "at once", "at once"], "optB88-vdW": [9.2, 11.1, 12.4], "spread": [3.6, null, null]}}}, "fastest_reaction_by_r²SCAN+rVV10_at_250_C": {"equation": "Hf(NMe₂)₄ → C₈H₂₃HfN₄* + H*, by C–H scission", "doubts": ["Some of these results are doubtful; see the notes after them."], "sort": "scission of one of its C–H bonds", "lengths_at_its_top_Å": {"C–H, parting": 1.79}, "barrier_eV": {"r²SCAN+rVV10": 3.4, "rev-vdW-DF2": 3.52, "optB88-vdW": 3.78, "spread": "0.38 eV (11%)"}, "top_eV": {"r²SCAN+rVV10": 2.61, "rev-vdW-DF2": 2.88, "optB88-vdW": 2.84, "spread": "0.27 eV (10%)"}, "reaction_energy_eV": {"r²SCAN+rVV10": 0.97, "rev-vdW-DF2": 1.26, "optB88-vdW": 1.12, "spread": "0.29 eV (30%)"}, "vibrations": "estimated", "log10_prefactor_per_second_at_250_C": 10.9, "notes_on_the_results": {"doubts": ["Its product has a HfC₈H₂₃N₄ with no bond to the face or the layer. Whether that would stay wasn't calculated."]}}, "log10_rate_of_the_fastest_reaction_per_site_per_second": {"r²SCAN+rVV10": [-34.2, -28.5, -24.6], "rev-vdW-DF2": [-37.4, -31.1, -26.8], "optB88-vdW": [-37.0, -30.8, -26.5], "spread": [3.2, 2.6, 2.2]}}, "Si₃N₄": "It wasn't calculated, since this layer isn't shown to stay at any of these temperatures, by any of the methods."}, "precursor_on_a_layer_with_one_molecule_missing": {"W(110)": {"note": "These take the layer as given, though r²SCAN+rVV10 doesn't show it to stay at 150 or 250 or 350 °C.", "cell": "1.48 nm², with 139 atoms in the slab and its layer, 2×2 k-points and a cutoff of 510 eV", "whole_molecule": {"held_by": "no bond or hydrogen bond, going by distances", "shortest_distances_Å": {"its H to an inhibitor's H": 2.0}, "height_of_its_Hf_above_the_undisturbed_layer's_highest_heavy_atom_Å": 3.7, "bader_charge_of_the_bound_molecule_e": 0.0, "binding_energy_eV": {"r²SCAN+rVV10": -0.83, "rev-vdW-DF2": -0.67, "optB88-vdW": -0.97, "spread": "0.30 eV (36%)"}, "vibrations": "estimated", "desorption": {"log10_prefactor_per_second_at_250_C": 19.1, "log10_rate_constant_per_second": {"r²SCAN+rVV10": [10.6, 12.2, "at once"], "rev-vdW-DF2": [12.5, "at once", "at once"], "optB88-vdW": [8.8, 10.8, 12.1], "spread": [3.7, null, null]}}}, "fastest_reaction_by_r²SCAN+rVV10_at_250_C": {"equation": "Hf(NMe₂)₄ → C₈H₂₃HfN₄* + H*, by C–H scission", "doubts": ["Some of these results are doubtful; see the notes after them."], "sort": "scission of one of its C–H bonds", "lengths_at_its_top_Å": {"C–H, parting": 1.75}, "barrier_eV": {"r²SCAN+rVV10": 2.65, "rev-vdW-DF2": 2.72, "optB88-vdW": 2.9, "spread": "0.25 eV (9%)"}, "top_eV": {"r²SCAN+rVV10": 1.83, "rev-vdW-DF2": 2.05, "optB88-vdW": 1.92, "spread": "0.22 eV (12%)"}, "reaction_energy_eV": {"r²SCAN+rVV10": 0.08, "rev-vdW-DF2": 0.33, "optB88-vdW": 0.06, "spread": "0.27 eV"}, "vibrations": "estimated", "log10_prefactor_per_second_at_250_C": 10.8, "notes_on_the_results": {"doubts": ["Its saddle wasn't followed down to the reactants and the products.", "Its product has a HfC₈H₂₃N₄ with no bond to the face or the layer. Whether that would stay wasn't calculated.", "The search met a form of the layer that lies 0.26 eV below the one that it was given, and its energies count from that."]}}, "log10_rate_of_the_fastest_reaction_per_site_per_second": {"r²SCAN+rVV10": [-25.0, -21.1, -18.4], "rev-vdW-DF2": [-27.7, -23.2, -20.2], "optB88-vdW": [-26.1, -22.0, -19.2], "spread": [2.7, 2.1, 1.8]}, "other_reactions": [{"equation": "Hf(NMe₂)₄ → Hf(NMe₂)₃* + NMe₂*", "doubts": ["Its way in between the inhibitors wasn't followed all the way from the gas, and may have a higher point.", "Some of these results are doubtful; see the notes after them."], "r²SCAN+rVV10": {"reaction_energy_eV": 2.12}, "notes_on_the_results": {"doubts": ["At 250 °C its product mostly falls back.", "Its saddle wasn't followed down to the reactants and the products.", "The search met a form of the layer that lies 0.26 eV below the one that it was given, and its energies count from that.", "The search moved inhibitors by up to 2.3 Å across the face, and the energies include that. No barrier to those moves was calculated, so the layer may block more than this shows."]}}], "notes_on_the_results": {"doubts": ["The search met a form of the layer that lies 0.26 eV below the one that it was given, and its energies count from that."]}}, "Si₃N₄": "It wasn't calculated, since this layer isn't shown to stay at any of these temperatures, by any of the methods."}, "comparison": {"about": "These are calculated steps on ideal slabs, and no forecast of whether or where a film grows, even where the methods agree. A rule that we built on such steps called 22 of 50 published cases of selective deposition rightly (44%), where always saying “no selectivity” gets 25. What follows comes from the same states as the rates above. The precursor's uptake is how often an empty site gains it for at least a second. Where the bound molecule stays that long, every collision is assumed to count, less any that a calculated saddle before that state turns back. Otherwise it's the collisions times the chance of its likeliest reaction that leaves its central atom there. It has a range where a product can fall back or carry that atom off, or where the whole molecule, if it ignored its neighbours, would fill most sites but leaves within a second, as the further step that uses that state up takes a second or no time. Where r²SCAN+rVV10 has a by-product leave within that second, its calculated exit is the further step, and gives no range. By our own criterion the inhibitor stays where a lone molecule takes the layer's form within 100 s at 100 Pa, and then can't return to the gas within a second. A form that loses an H to a metal, or an acidic one to a bare metallic nitride's N or a metal's adsorbed O (whose hop to the metal is assumed), stays instead unless it's over 0.2 eV uphill in free energy, with that H adsorbed or gone as H₂ at 0.1 Pa, and always where we lack the H's energy. The layer is then taken to be complete, unless heat removes one of its molecules, or takes one over the top of a scission on a metal (other than a β hydrogen's), within a second, which may only thin it, and the precursor then has no rate. Nor has it where a form that wouldn't last crosses such a top, or loses one of two fragments other than H, sooner than it returns to the gas. Otherwise, where no form stays the surface is taken to be clean, though a few molecules may still break there, and where only another form does, whose layer wasn't calculated, the precursor has no rate. A layer is full by our own cut-off on what a further molecule gains, and a missing molecule's site is as it was before the inhibitor came. Further bonds, cross-links and reactions of a molecule's leftover ligands are left out, and only a few sorts of loss were searched. A form that has given off a by-product is assumed not to return, though on a hydroxylated oxide it might, by taking a neighbouring OH's proton.", "the_inhibitor's_fate": {"W(110)": {"r²SCAN+rVV10": ["thins or decomposes", "thins or decomposes", "thins or decomposes"], "rev-vdW-DF2": ["thins or decomposes", "thins or decomposes", "thins or decomposes"], "optB88-vdW": ["thins or decomposes", "thins or decomposes", "thins or decomposes"]}, "Si₃N₄": {"r²SCAN+rVV10": ["reacts too slowly to stay", "reacts too slowly to stay", "reacts too slowly to stay"], "rev-vdW-DF2": ["reacts too slowly to stay", "reacts too slowly to stay", "reacts too slowly to stay"], "optB88-vdW": ["reacts too slowly to stay", "reacts too slowly to stay", "reacts too slowly to stay"], "HSE06-D3(BJ)": ["reacts too slowly to stay", "reacts too slowly to stay", "reacts too slowly to stay"], "ωB97M-V": ["reacts too slowly to stay", "reacts too slowly to stay", "reacts too slowly to stay"]}}, "log10_of_the_precursor's_uptake_on_W(110)_over_that_on_Si₃N₄": {"without the inhibitor": {"r²SCAN+rVV10": [0.8, 2.3, 3.5], "rev-vdW-DF2": [3.5, 4.9, 5.8], "optB88-vdW": [0.3, 1.9, 3.3], "spread": [3.2, 3.0, 2.5]}}, "at_250_C": {"the inhibitor": "By r²SCAN+rVV10, on W(110) the inhibitor thins or decomposes, and on Si₃N₄ it reacts too slowly to stay. On W(110) heat breaks up a better-held molecule of the layer in very roughly 10^-6 s (CH₃S* → CH₃* + S*, +0.1 eV), though its fragments may rejoin. What that leaves can differ from the calculated gap.", "without the inhibitor": "By r²SCAN+rVV10, on W(110) the precursor binds by 4.0 eV and stays, and is assumed to be taken up at every collision, which is an upper limit, as any barrier on its way in is left out. On Si₃N₄ the precursor is taken up by reacting (N–H* + Hf(NMe₂)₄ → N–Hf(NMe₂)₃* + HNMe₂), at about 10^2 s⁻¹. Its calculated uptake is at least tenfold faster on W(110) by all 3 methods. It's over 1 s⁻¹ on both by r²SCAN+rVV10 and optB88-vdW."}}, "run_times": {"about": "Measured hours of all the calculations that this pair draws on, most of which other records share. A card is a GPU.", "programs": ["dft", "dft", "PET-MAD-S 1.6.0", "simple-dftd3 1.7"], "r²SCAN+rVV10": {"core_hours": 1229.99}, "rev-vdW-DF2": {"core_hours": 227.45}, "optB88-vdW": {"core_hours": 174.97}, "HSE06-D3(BJ)": {"core_hours": 11.92, "card_hours": 0.1}, "ωB97M-V": {"core_hours": 23.91, "card_hours": 0.17}, "searches, and other runs": {"core_hours": 516.82, "card_hours": 0.26}}}